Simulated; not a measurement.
{"formula": "YScO3", "space_group": "P6_3cm", "property": "surface energy and band edges", "of": {"face": "(1 1 -2 0)", "termination": "Sc3O6, with Y6O6 at 1.03 Å beneath it as cut"}, "method": {"name": "r²SCAN on a slab, with HSE06 for the band edges that are marked so", "program": "dft", "known_error": "In our tests on ten faces, ionisation energies were on average 0.4 eV off in HSE06 and 0.8 in r²SCAN, and up to 1.1 and 1.7 too low (MgO), and seven faces' affinities 0.3 and 0.4 eV off on average, and up to 0.9 and 1.2; the surface energy is untested."}, "notes": ["The band edges are the crystal's own, and leave out the face's states in the gap.", "The cut breaks 9.2 Y–O (2.29 to 2.33 Å) and 4.6 Sc–O (2.07 to 2.08 Å) bonds per nm², for the two new faces together.", "The slab is bare and stoichiometric. A learned potential (PET-OMat) chose its cut and starting positions, from which r²SCAN relaxed it, with its middle held. A reconstruction may have been missed.", "The remaining notes are on the crystal's structure and ground state.", "The gap in r²SCAN is typically 20 to 30% too narrow, by our tests."], "caution": "The crystal's structure or ground state is in some doubt; see the notes after the results.", "values": {"surface_energy_J_per_m2": 1.15, "ionisation_energy_eV": 5.84, "electron_affinity_eV": 2.16, "ionisation_energy_hse06_eV": 6.54, "electron_affinity_hse06_eV": 1.67, "gap_at_face_eV": 3.47, "empty_surface_states_below_conduction_bottom_eV": 0.21, "tensile_surface_stress_averaged_over_directions_N_per_m": 1.6, "outer_atoms_move_out_from_slab_middle_A": {"O": {"least": -0.06, "greatest": 0.04}, "Sc": -0.21}}, "structure": {"cell": {"a": 6.168, "c": 12.178}, "sites": [["Y", "2a", 0, 0, 0], ["Y", "4b", "1/3", "2/3", 0.0382], ["Sc", "6c", 0.3337, 0, 0.2726], ["O", "2a", 0, 0, 0.2979], ["O", "4b", "1/3", "2/3", 0.2532], ["O", "6c", 0.3081, 0, 0.105], ["O", "6c", 0.3588, 0, 0.4392]], "relaxed_in": "r²SCAN", "starting_structure": "a calculated one from the Materials Project", "slab": {"atoms": 180, "thickness_A": 18.5, "surface_cell": {"a": 10.68, "b": 12.18, "gamma": 90.0}}}, "ground_state": {"method": "r²SCAN", "program": "dft", "energy_above_hull_meV_per_atom": 24, "magnetic_order": "none"}, "notes_on_the_results": {"notes": ["The remaining notes are on the crystal's structure and ground state.", "Another structure of this formula, one from the Materials Project in space group Pnma, lies 9 meV per atom below the crystal."]}, "run_times": {"this_property": ["The learned potential PET-OMat, first guess at the structure, which DFT may not use (30 atoms): 12 s on 4 vCPUs (AMD EPYC).", "The learned potential PET-OMat, screening and relaxations of candidate slabs, 5 runs: from 10 s (at most 128 atoms) to 7.5 min (at most 128 atoms, 9 faces) on 16 vCPUs, summing to 22 min.", "r²SCAN relaxation in a fixed cell, 6 runs (cell with vacuum): from 27 s (60 atoms, 6 k-points, 6 steps) to 3.7 min (270 atoms, 2 k-points, 6 steps) on 16 vCPUs (AMD EPYC), summing to 9.6 min.", "r²SCAN single point, 8 runs (cell with vacuum): from 24 s (120 atoms, 2 k-points) to 4.0 min (270 atoms, 4 k-points) on 16 vCPUs (AMD EPYC), summing to 14 min.", "r²SCAN single point, 4 runs: from 25 s (30 atoms, 32 k-points) to 34 s (30 atoms, 40 k-points) on 4 vCPUs (AMD EPYC), summing to 1.9 min.", "r²SCAN single point with band energies, 3 runs (cell with vacuum): from 87 s (90 atoms, 8 k-points, bands at 14 k-points) to 15 min (270 atoms, 4 k-points, bands at 14 k-points) on 16 vCPUs (AMD EPYC), summing to 21 min.", "r²SCAN single point with band energies, 2 runs (30 atoms, bands at 1 k-point): 12 s (18 k-points) and 14 s (32 k-points) on 4 vCPUs (AMD EPYC).", "HSE06 single point with band energies (30 atoms, 18 k-points, bands at 1 k-point): 27 s on 16 vCPUs (AMD EPYC).", "HSE06 single point, 2 runs (2 k-points, cell with vacuum): 31 s (60 atoms) and 2.5 min (120 atoms) on 16 vCPUs (AMD EPYC).", "Together these used 19 vCPU-hours.", "These runs were for 3 cuts of its faces together."]}}